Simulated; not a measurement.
{"formula": "Ga2SnGeS6", "space_group": "Fdd2", "property": "dielectric response", "method": {"name": "r²SCAN perturbation theory for the field, and r²SCAN+rVV10 finite displacements for the vibrations, at 0 K", "program": "dft", "known_error": "In our tests against measurements, in r²SCAN, electronic permittivities of main-group and closed-shell compounds were typically 4% too high (65 crystals)."}, "notes": ["The indices and the reflectance, at normal incidence, hold well below the gap and above the vibrations, and the polarisability is by Clausius and Mossotti's relation. A single permittivity is a mean over directions, and the single index and the reflectance follow from the mean electronic permittivity. The principal indices are listed lowest first, and the birefringence is their spread.", "Tensors have x along a and y in the plane of a and b, and a Born tensor is that of the atom at its site's listed position, with a row for each direction of the field. An element's sites are numbered in the structure's order.", "The listed frequencies are harmonic, at Γ and transverse, with each degenerate set given once. Stability away from Γ wasn't calculated.", "The values leave out spin–orbit coupling.", "The remaining notes are on the crystal's structure and ground state.", "The gap in r²SCAN+rVV10 is typically 20 to 30% too narrow, by our tests."], "caution": "Some of these results are doubtful; see the notes after them.", "values": {"static_permittivity": null, "electronic_permittivity": 6.16, "ionic_permittivity": null, "refractive_index": 2.48, "principal_refractive_indices": [2.332, 2.512, 2.595], "birefringence": 0.263, "reflectance_below_the_gap": 0.181, "electronic_polarisability_Å3_per_formula_unit": 35.6, "static_permittivity_tensor": null, "electronic_permittivity_tensor": [[6.31, 0, 0], [0, 6.73, 0], [0, 0, 5.44]], "born_charges_e": [{"site": "Ga1", "mean": 2.48, "tensor": [[2.79, 0.06, 0.8], [-0.11, 2.78, -0.16], [0.45, 0.51, 1.87]]}, {"site": "Ga2", "mean": 2.58, "tensor": [[2.67, 0.55, -0.14], [0.09, 2.22, 0.41], [-0.04, -0.62, 2.85]]}, {"site": "Sn", "mean": 3.57, "tensor": [[3.66, -0.51, 0.72], [-0.43, 4.16, 0.49], [0.58, 0.21, 2.89]]}, {"site": "Ge1", "mean": 2.79, "tensor": [[3.42, -0.15, 0], [-0.45, 3.73, 0], [0, 0, 1.24]]}, {"site": "Ge2", "mean": 2.68, "tensor": [[2.95, 0.17, 0], [0.56, 4.05, 0], [0, 0, 1.03]]}, {"site": "S1", "mean": -1.81, "tensor": [[-2.18, -0.02, 0.33], [-0.09, -2.46, 0.13], [0.24, 0.02, -0.78]]}, {"site": "S2", "mean": -2.26, "tensor": [[-1.86, 0.04, 0.21], [0.09, -1.9, 0.88], [0.21, 0.86, -3.02]]}, {"site": "S3", "mean": -1.96, "tensor": [[-1.67, -0.29, 0.14], [-0.41, -2.52, -0.06], [0.05, -0.34, -1.68]]}, {"site": "S4", "mean": -1.57, "tensor": [[-2.44, 0, 0.04], [0.04, -1.77, 0.04], [-0.08, 0.14, -0.49]]}, {"site": "S5", "mean": -1.84, "tensor": [[-1.73, 0.09, -0.36], [-0.1, -2.71, -0.21], [-0.29, -0.2, -1.07]]}, {"site": "S6", "mean": -1.94, "tensor": [[-2.42, -0.22, 0.14], [-0.24, -1.69, 0.62], [0.39, 0.65, -1.71]]}], "infrared_active_frequencies_cm-1": [18, 19, 31, 31, 39, 47, 49, 51, 55, 56, 69, 70, 75, 76, 81, 81, 88, 93, 95, 101, 103, 103, 105, 110, 114, 116, 117, 121, 126, 127, 136, 139, 140, 140, 149, 152, 154, 158, 159, 159, 162, 168, 172, 173, 178, 180, 195, 206, 208, 215, 220, 221, 300, 303, 310, 311, 312, 319, 320, 321, 325, 326, 328, 330, 330, 330, 333, 339, 339, 340, 352, 355, 355, 361, 364, 369, 378, 379, 381, 383, 384, 388, 397, 397, 398, 413, 420, 422], "permittivity_that_each_adds": null, "other_optical_frequencies_cm-1": [20, 45, 52, 64, 76, 89, 91, 103, 109, 120, 139, 148, 153, 168, 182, 211, 220, 312, 319, 322, 335, 337, 344, 363, 376, 384, 393, 409, 415], "highest_polar_longitudinal_frequency_cm-1": 423}, "structure": {"cell": {"a": 7.167, "b": 45.27, "c": 11.646}, "sites": [["Ga", "16b", 0.0075, 0.1844, 0], ["Ga", "16b", 0.0268, 0.1336, 0.2306], ["Sn", "16b", 0.04, 0.3256, 0.0976], ["Ge", "8a", 0, 0, 0.3129], ["Ge", "8a", 0, 0, 0.8022], ["S", "16b", -0.0021, 0.0397, 0.2031], ["S", "16b", 0.0135, 0.3695, 0.924], ["S", "16b", -0.0049, 0.1441, 0.8933], ["S", "16b", 0.0074, 0.2544, 0.1773], ["S", "16b", 0.0172, 0.0392, 0.6861], ["S", "16b", 0.0923, 0.1809, 0.1857]], "relaxed_in": "r²SCAN+rVV10", "starting_structure": "a calculated one from the Materials Project"}, "ground_state": {"method": "r²SCAN+rVV10", "program": "dft", "energy_above_hull_meV_per_atom": 48, "magnetic_order": "none"}, "notes_on_the_results": {"notes": ["The static permittivity is too unsure to count as a result. A polar vibration, at 18 cm⁻¹, is too near zero to tell whether the crystal would distort, since for such a vibration a real frequency under 20 cm⁻¹ can't be told from an imaginary one. As calculated, the static permittivity would be 20.4 along a, 61.1 along b and 14.2 along c, with a mean of 31.9. The polar vibrations' mean frequency, weighted by what each adds and taken over inverse squares, is only roughly 25 cm⁻¹.", "The lowest optical vibration's kinetic energy is 68% Sn, 15% S and 13% Ga, and the highest one's 69% S and 29% Ge.", "In this method a strain lowers the structure's energy, so it is mechanically unstable, and these values are for it undistorted."]}, "run_times": {"this_property": ["r²SCAN+rVV10 finite-difference Γ-point phonons with their ground state (40 atoms, 21 k-points): 13 min on 16 vCPUs (Intel Xeon 6975P-C).", "r²SCAN DFPT permittivity and Born charges with their ground state (40 atoms, 21 k-points, further k-points of its own for the field's response): 5.2 min on 16 vCPUs (Intel Xeon).", "Together these used 4.9 vCPU-hours."]}}